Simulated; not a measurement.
{"formula": "ScNbO4", "space_group": "P2/c", "property": "point defect", "of": {"defect": "O vacancy", "site": ["O", "4g", 0.2815, 0.3937, 0.0621]}, "method": {"name": "DD-RSH-CAM supercell at one k-point, with the atoms relaxed from where r²SCAN left them after a search in PBEsol, and corrected for its size, with r²SCAN's changes of energy in a larger supercell of 240 atoms", "program": "VASP 6.6.1, with our DFT code for the band gap and the permittivities, and pydefect 0.10.1 for the correction", "known_error": "Seven anion vacancies' levels were 0.2 eV from measured ones on average; those tests had no larger supercell and no relaxation in the hybrid."}, "notes": ["An element's sites are numbered in the order in which the structure lists them.", "The remaining notes are on the crystal's structure and ground state.", "In a wide-gap oxide of Ti, V, Nb, Ta, Mo or W, the gap in r²SCAN is typically 0 to 15% below the measured edge of absorption, by our tests."], "caution": "Some of these results are doubtful; see the notes after them.", "structure": {"cell": {"a": 4.821, "b": 5.689, "c": 5.093, "beta": 91.08}, "sites": [["Sc", "2e", 0, 0.1824, 0.25], ["Nb", "2f", 0.5, 0.6838, 0.25], ["O", "4g", 0.236, 0.1144, 0.5928], ["O", "4g", 0.2815, 0.3937, 0.0621]], "relaxed_in": "r²SCAN", "starting_structure": "a calculated one from the Materials Project"}, "values": {"host_band_gap_eV": 6.3, "stable_charges": [2, 1, 0], "further_charges_may_be_stable": true, "transition_levels": [{"charges": "+2/+1", "above_valence_band_eV": 4.29, "below_conduction_band_eV": 2.02}, {"charges": "+1/0", "above_valence_band_eV": 4.62, "below_conduction_band_eV": 1.68}], "capture_of_a_carrier": {"charge_before": 1, "captures": "hole", "zero_phonon_line_eV": 4.29, "relaxation_energy_eV": 1.17, "mean_phonon_energy_meV": 68, "huang_rhys_factor": 17.3, "classical_barrier_to_nonradiative_capture_eV": 2.07, "emission_peak_if_radiative_eV": 3.11, "emission_width_at_300_K_eV": 0.71}}, "ground_state": {"method": "r²SCAN", "program": "our DFT code", "energy_above_hull_meV_per_atom": 0, "magnetic_order": "none"}, "notes_on_the_results": {"notes": ["Charges from +2 to 0 were calculated, in a supercell of 96 atoms whose images lie 11.2 Å apart. There, at one mean-value k-point, away from Γ, VASP relaxed 18 defect structures with PBEsol, and then, with r²SCAN, the best at each charge that the defect held. A relaxation stops, often at its first step in the second functional, once it is predicted to gain under 4 meV more in the first or 8 meV in the second, and that gain is counted. One that runs out of steps may have up to 50 meV left. The size correction (after Kumagai and Oba) uses a static permittivity of 19 to 32 by axis. Each of two sites of O had its own search through the charges. The numbers here are for the site O2, on which the defect costs least in r²SCAN, to within 0.1 eV, in mid-gap.", "VASP then relaxed the perfect cell and three of the defect's structures in DD-RSH-CAM, on the same lattice. The perfect cell's atoms moved by up to 0.03 Å, which gained 0.32 eV, and the defect's structures were given the same moves beforehand. The valence-band top is the perfect cell's highest level, moved by r²SCAN's step from its k-point to the true top. The gap of 6.30 eV is DD-RSH-CAM's by our DFT code on r²SCAN's structure, plus the 0.14 eV by which relaxing widened it at the cell's k-point. DD-RSH-CAM's share of exact exchange falls from 100% at short range to 20% at long range, which is the inverse of the crystal's electronic permittivity, and is half way between at 0.3 Å. Where a band edge is made of d levels whose shell isn't full, DD-RSH-CAM's gap can be far too wide: by 1 to 3 eV in the monoxides from MnO to NiO (Liu et al., 2020, J. Phys.: Condens. Matter 32, 015502). In our tests it is 0.7 eV too wide in TiO₂, whose shell is empty, and in LiCoO₂, whose cobalt has no moment, it is 6.5 eV where HSE06 gives 4.2.", "With r²SCAN, VASP also relaxed the states that are stable or nearly so in a larger supercell, of 240 atoms whose images lie 15.4 Å apart, and corrected them likewise. That changed their energies by −0.08 eV at +2, −0.02 eV at +1 and −0.01 eV at 0. DD-RSH-CAM wasn't run in that cell, and its energies at those charges are given the same changes.", "As the Fermi level rises through the gap, the defect's charge goes from +2 to +1, then 0. (+2/+1) lies 4.29 eV above the valence-band top and 2.02 eV below the conduction-band bottom. (+1/0) lies 4.62 eV above the valence-band top and 1.68 eV below the conduction-band bottom.", "Counting from the valence-band top, the study from r²SCAN's energies, in HSE06's gap of 5.1 eV, has (+2/+1) at 3.57 eV; (+1/0) at 3.85 eV. That puts (+2/+1) 1.55 eV and (+1/0) 1.28 eV below HSE06's conduction-band bottom.", "At a charge of +2, its 2 nearest Nb (at first 1.96 to 2.16 Å away) move about 0.25 Å outwards, and its nearest Sc (at first 2.07 Å away) moves about 0.35 Å outwards. At a charge of +1, with one unpaired electron and 72% of the atoms' spin on one Nb, its 2 nearest Nb (at first 1.96 to 2.16 Å away) move about 0.15 Å outwards, and its nearest Sc (at first 2.07 Å away) moves about 0.25 Å outwards. At a charge of 0, its 2 nearest Nb (at first 1.96 to 2.16 Å away) move by under 0.05 Å on average, and its nearest Sc (at first 2.07 Å away) moves about 0.1 Å outwards.", "The defect's own relaxation in DD-RSH-CAM gained 0.03 eV at +2, 0.06 eV at +1 and 0.04 eV at 0.", "At a charge of +1 the defect can capture a hole from the valence-band top, which frees 4.29 eV. The atoms then move, by 2.6 amu^½ Å in mass-weighted distance, and give 1.17 eV to phonons, so the emission peaks at 3.11 eV. Of that relaxation, 0.31 eV is the correction for the cell's size, mostly for the ions' polarisation beyond it. The motion and its forces are only those within the cell. By the forces that set off that motion, the phonons' mean energy is 68 meV, and so the Huang–Rhys factor is 17. That makes the band 0.66 eV wide at half its height in the cold, and 0.71 eV at 300 K. The two states' parabolas cross 2.1 eV up, which is the classical barrier to capture without light. Any error in DD-RSH-CAM's gap passes into these energies. Stiff modes rule the phonons' mean energy, so the Huang–Rhys factor is a lower bound. This hybrid's light wasn't checked against measurement.", "No run was made at a negative charge, since the search stops where PBEsol shows no level of the defect's own for more electrons, so such a state isn't ruled out.", "The levels on the other site are only for information, and are from r²SCAN's energies in the first supercell, counted from HSE06's valence-band top. On O1 it costs 0.16 eV more in mid-gap, and has (+2/+1) at 3.74 eV; (+1/0) at 4.14 eV; (0/−1) at 4.47 eV. Another site is within 0.1 eV of the cheapest somewhere in the gap, and its donor and acceptor levels may differ from the reported site's by over 0.25 eV, so the real crystal may have both sites' levels."]}, "run_times": {"this_property": ["Our DFT code, r²SCAN DFPT permittivity and Born charges with their ground state (12 atoms, 72 k-points, further k-points of its own for the field's response): 8 s on 16 vCPUs (AMD EPYC).", "Our DFT code, RPA@r²SCAN dielectric matrix at one q-point with its ground state (12 atoms, 4 k-points, 1,253 empty bands, 150 eV screening cutoff): 18 s on 16 vCPUs (AMD EPYC).", "Our DFT code, DD-RSH-CAM single point (12 atoms, 40 k-points): 40 s on 16 vCPUs (AMD EPYC).", "Our DFT code, DD-RSH-CAM's screened stand-in single point with band energies (12 atoms, 40 k-points, bands at 12 k-points): 88 s on 16 vCPUs (AMD EPYC).", "Our DFT code, r²SCAN single point (12 atoms, 72 k-points): 7 s on 4 vCPUs (AMD EPYC).", "Our DFT code, HSE06 single point with band energies (12 atoms, 40 k-points, bands at 12 k-points): 70 s on 16 vCPUs (AMD EPYC).", "Our DFT code, r²SCAN single point with band energies (12 atoms, 144 k-points, bands at 4 k-points): 11 s on 4 vCPUs (AMD EPYC).", "Our DFT code, r²SCAN DFPT Γ-point phonons, permittivity and Born charges with their ground state (12 atoms, 72 k-points, further k-points of its own for the field's response): 17 s on 16 vCPUs (AMD EPYC).", "pydefect, finite-size charge corrections, 25 runs: 1 to 3 s each on 4 vCPUs, summing to 55 s.", "Its runs, timed or not, include those on the perfect crystal, and the semilocal search for the defect's structures."]}}